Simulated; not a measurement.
{"formula": "Tb6RhBr10", "space_group": "P-1", "property": "electronic permittivity and Born charges", "method": {"name": "HSE06 perturbation theory, with the ions held, on the structure from r²SCAN+rVV10, in its magnetic order", "program": "our DFT code", "known_error": "In our tests of HSE06 on 15 magnetic insulators, beside four in which it gave no value or didn't finish, the electronic permittivity was typically 6% from the measured one, and no crystal's mean error was much over 10%, except in two compounds of Eu, whose values were 20 and 51% too high, but no tested crystal had 4f in the core."}, "notes": ["The structure's stability wasn't tested in HSE06.", "The remaining notes are on the crystal's structure and ground state.", "Tb is calculated as trivalent, with its 4f electrons held in the core, so their moment and levels are left out. Its PAW file is pslibrary's, regenerated with an added f projector that was set by agreement with VASP.", "r²SCAN+rVV10 can choose the wrong magnetic order, or give one to a crystal that really has none."], "caution": "Some of these results are doubtful; see the notes after them.", "values": {"electronic_permittivity": null, "refractive_index": null, "principal_refractive_indices": null, "birefringence": null, "reflectance_below_the_gap": null, "electronic_polarisability_Å3_per_formula_unit": null, "electronic_permittivity_tensor": null, "born_charges_e": null}, "structure": {"cell": {"a": 7.252, "b": 8.997, "c": 9.107, "alpha": 108.92, "beta": 97.31, "gamma": 106.16}, "sites": [["Tb", "2i", 0.0263, 0.7013, 0.9079], ["Tb", "2i", 0.1248, 0.0439, 0.7459], ["Tb", "2i", 0.3749, 0.144, 0.1848], ["Rh", "1a", 0, 0, 0], ["Br", "2i", 0.0897, 0.3719, 0.821], ["Br", "2i", 0.1978, 0.7291, 0.639], ["Br", "2i", 0.2677, 0.0877, 0.4642], ["Br", "2i", 0.3676, 0.47, 0.2782], ["Br", "2i", 0.4483, 0.817, 0.0874]], "relaxed_in": "r²SCAN+rVV10", "starting_structure": "a calculated one from the Materials Project"}, "ground_state": {"method": "r²SCAN+rVV10", "program": "our DFT code", "energy_above_hull_meV_per_atom": 0, "magnetic_order_without_4f_moments": "ferromagnetic", "kind_of_order_is_decided_in_this_method": false}, "notes_on_the_results": {"notes": ["The numbers that follow are only as calculated, and are too unsure to count as results. The response to a field didn't converge with the k-points of our usual mesh, and a run on a finer one gave no result.", "Electronic permittivity ε∞, with the ions held: principal values of 4.94, 5.69 and 6.28, with a mean of 5.63. Well below the gap and above the vibrations, the mean gives a refractive index of 2.374, and the birefringence is 0.283.", "Born charges in e, as means over directions, with their range over an element's sites: Tb +2.63 to +3.08, Rh −3.76, Br −1.45 to −1.10.", "Where the gap without exact exchange is narrow or closed, as it is here, HSE06's electronic permittivity can be far off.", "The remaining notes are on the crystal's structure and ground state.", "The magnetic order is undecided, since a rougher run with opposed spins, which are slight within the atomic spheres, ended near or below parallel spins and wasn't followed up.", "In r²SCAN+rVV10, a gap as narrow as this crystal's is often half the real one, or less."]}, "run_times": {"this_property": ["Our DFT code, HSE06 single point (17 atoms, 18 k-points, spin-polarised): 9.4 min on 16 vCPUs (AMD EPYC).", "Our DFT code, HSE06 DFPT permittivity and Born charges with their ground state (17 atoms, 18 k-points, spin-polarised): 48 min on 32 vCPUs (Intel Xeon).", "Our DFT code, PBEsol single point, 2 runs (17 atoms, spin-polarised): 27 s (36 k-points) and 2.6 min (180 k-points) on 16 vCPUs (Intel Xeon).", "Our DFT code, PBEsol single point with band energies, 3 runs (17 atoms, 180 k-points, spin-polarised): from 58 s (bands at 104 k-points) to 3.7 min (bands at 244 k-points) on 16 vCPUs, summing to 6.2 min.", "Our DFT code, HSE06 DFPT permittivity and Born charges with their ground state, unfinished (17 atoms, 80 k-points, spin-polarised): 20 h on 32 vCPUs (Intel Xeon).", "Together these used 671 vCPU-hours."]}}